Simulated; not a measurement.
{"formula": "Hf3ZrRh2", "space_group": "P4/mmm", "property": "optical response and colour of a metal", "method": {"name": "r²SCAN", "program": "dft", "known_error": "In our tests on 21 metals, its reflectance near 633 nm missed the measured one by 4 percentage points in the median, but by 19 to 28 in copper, TiN and AuAl₂, and in an earlier test by 38 in VN."}, "notes": ["The spectrum is that of independent particles, without local fields or spin–orbit coupling. The free electrons' damping isn't calculated, but taken as 0.1 eV. The transitions between bands are smeared by 0.1 eV, and their lifetimes, which would smooth peaks and dips, are left out.", "A reflectance is a flat surface's at normal incidence, and the colour is that of its mirror reflection in daylight. They and ε are means over polarisations. The film is free-standing and has that mean ε, and the sunlight is AM1.5G. The sphere is far smaller than the wavelength, and a value for a range is a mean over photon energy.", "The lowest plasmon is taken as the first energy at which ε₁ rises through zero with an ε₂ under 2, or under 5 if that zero is sharp. The strongest peak of energy loss can lie far higher. Over 8 eV ε₁ often grazes zero, so the plasmon can be many eV wide, and another zero could have counted. Its energy hasn't been tested against measurement."], "values": {"unscreened_plasma_energy_of_free_electrons_eV": 4.2, "least_unscreened_plasma_energy_over_polarisations_eV": 3.05, "polarisation_of_plasmon_and_onset": "across c", "lowest_plasmon_eV": 13.08, "interband_onset_eV": null, "reflectance_percent": {"450 nm": 44, "550 nm": 59, "633 nm": 63, "650 nm": 63}, "permittivity_at_633_nm": {"ε1": -7.0, "ε2": 19}, "interband_ε2": {"0.5 eV": 80, "0.75 eV": 62, "1 eV": 40, "1.25 eV": 36, "1.5 eV": 32, "2 eV": 18, "3 eV": 11, "5 eV": 13}, "plasmonic_quality_−ε1/ε2_at_633_nm": 0.36, "colour_CIELAB": {"L*": 81, "a*": -2, "b*": 13, "C*": 13}, "sunlight_absorbed_by_an_opaque_piece_percent": 38, "daylight_through_a_10_nm_film_percent": 26, "width_of_hyperbolic_range_eV": 0.0, "absorption_of_a_small_sphere_in_water_um2_per_um3": {"400 to 700 nm": 19, "700 to 1350 nm": 4.2}, "mean_interband_ε2_from_800_to_2500_nm": 47}, "structure": {"cell": {"a": 3.283, "c": 10.529}, "sites": [["Hf", "1a", 0, 0, 0], ["Hf", "2g", 0, 0, 0.3035], ["Zr", "1d", 0.5, 0.5, 0.5], ["Rh", "2h", 0.5, 0.5, 0.1475]], "relaxed_in": "r²SCAN", "starting_structure": "a calculated one from the Alexandria database"}, "ground_state": {"method": "r²SCAN", "program": "dft", "energy_above_hull_meV_per_atom": 29, "magnetic_order": "none"}, "notes_on_the_results": {"notes": ["The free electrons' plasma energy is 4.20 eV (4.7 across c and 3.1 along c). The plasmon is given for light polarised across c, where the crystal conducts best. That polarisation's ε₁ first rises through zero at 2.77 eV, but with an ε₂ of 9.1 that is too damped to count as a plasmon. The lowest zero that is sharp, or has little loss, is the plasmon at 13.08 eV.", "Up to 8 eV, the mean ε₂ of the transitions between bands has a local peak of 15 at 4.6 eV. For light polarised across c, the ε₂ of the transitions between bands is already over 1 at 0.3 eV, the lowest energy that is looked at, so no onset is given. A clear window, in which it stays under 1 just above the plasmon, is looked for only where the plasmon lies under 5 eV.", "At 633 nm, by axis, ε is −11 + 17i across c and 1.4 + 23i along c. Depending on the polarisation, it reflects 67% across c and 55% along c, a contrast of 11 points by the unrounded values.", "The absorption of a small sphere of it in water has no strong, clear peak between 0.5 and 5 eV, but rises to 42 μm² per μm³ by 5 eV. The sphere's plasmon needs ε₁ near −3.5 and a small ε₂.", "From 2.78 eV to 3.18 eV, ε₁ is negative for one polarisation and positive for another, and that is the widest of several such stretches. But to count as hyperbolic it has to be larger in size than ε₂ in both, and no such range is 0.05 eV wide. Within that stretch it comes nearest at 3.04 eV, where ε is 1.7 + 10i across c and −0.97 + 13i along c.", "The remaining notes are on the crystal's structure and ground state.", "Another structure of this formula, one from OQMD in space group P4mm, lies 18 meV per atom below the crystal."]}, "run_times": {"this_property": ["r²SCAN single point with independent-particle optics (6 atoms, 512 k-points, 128-point k-mesh for the optics, 129 bands, k·p interpolation between the k-points): 56 s on 4 vCPUs (AMD EPYC)."]}}